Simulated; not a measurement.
{"material": "amorphous Zn₆₆In₃₄ oxide", "nominal_atomic_percent": {"In": 15.67, "O": 53.92, "Zn": 30.41}, "how_its_cells_were_made": "The learned potential PET-MAD-S 1.6 cooled 6 melts of about 102 atoms (starting temperature 2900 to 3100 K) at 64 to 69 K/ps, with its pressure corrected to DFT's, to 45% of their starting temperature, and then to 300 K in a few ps. VASP, in r²SCAN+rVV10 without spin, then relaxed each glass's atoms and volume at 0 K. Springs kept the hot anions from pairing. So fast a quench leaves more disorder than a real glass has, and the composition may really crystallise or unmix.", "cell": "Number 3 of 6. One cell's values scatter about the glass's.", "atoms_in_the_cell": {"In": 16, "O": 55, "Zn": 31}, "structure": {"method": "A learned potential's quench, last relaxed in r²SCAN+rVV10 by our DFT code.", "cubic_cell_side_angstrom": 10.867, "positions_angstrom": {"In": [[1.22, 10.7, 8.07], [2.45, 6.68, 2.82], [9.39, 10.48, 0.19], [0.05, 4.55, 3.1], [0.86, 2.96, 6.05], [9.6, 2.13, 8.62], [6.95, 5.92, 7.16], [2.85, 6.08, 6.02], [4.52, 8.79, 8.49], [5.85, 5.83, 4.01], [0.87, 8.62, 5.52], [9.03, 8.57, 7.87], [8.28, 3.4, 4.48], [6.72, 10.66, 3.26], [8.06, 5.28, 1.26], [9.34, 0.54, 5.73]], "O": [[1.64, 3.31, 10.52], [0.8, 5.91, 1.66], [6.49, 7.81, 8.08], [10.78, 10.61, 4.3], [10.83, 3.85, 7.76], [0.14, 8.96, 7.6], [5.11, 2.13, 9.95], [5.65, 10.03, 5.0], [4.37, 5.88, 2.59], [7.66, 1.19, 4.57], [5.76, 1.0, 1.88], [5.45, 8.96, 2.63], [7.89, 1.19, 10.63], [8.99, 6.44, 7.79], [3.63, 5.06, 10.44], [2.49, 9.26, 9.1], [1.07, 2.83, 2.49], [2.73, 8.09, 1.33], [1.94, 5.01, 4.21], [8.22, 9.67, 2.11], [5.29, 2.14, 6.65], [3.89, 2.88, 1.95], [6.02, 4.57, 8.48], [0.59, 6.41, 9.75], [5.41, 10.45, 7.69], [7.61, 6.51, 2.85], [2.81, 4.18, 7.31], [4.77, 5.28, 5.74], [10.75, 0.72, 9.7], [10.82, 9.14, 1.18], [8.9, 6.58, 10.82], [8.4, 9.56, 6.18], [2.62, 2.37, 5.06], [8.82, 3.69, 9.93], [8.51, 9.17, 9.74], [4.88, 9.92, 10.42], [2.81, 7.77, 4.6], [2.32, 0.53, 0.83], [10.42, 7.86, 4.1], [7.91, 4.24, 6.36], [6.38, 4.22, 0.78], [7.02, 7.06, 5.36], [9.04, 3.77, 2.27], [6.0, 7.29, 0.39], [10.11, 1.11, 1.5], [0.05, 1.22, 6.99], [2.65, 1.32, 8.64], [2.92, 10.51, 3.28], [2.21, 10.05, 6.25], [0.96, 6.69, 6.6], [9.7, 5.18, 4.68], [10.18, 2.5, 4.71], [6.42, 3.84, 3.75], [3.54, 6.98, 7.93], [8.08, 1.47, 7.36]], "Zn": [[4.13, 9.14, 4.09], [3.13, 10.81, 10.12], [9.75, 5.4, 9.35], [1.77, 9.72, 1.69], [8.84, 2.45, 0.86], [1.84, 3.17, 8.65], [6.7, 3.36, 9.92], [10.73, 7.36, 0.48], [0.85, 1.81, 0.55], [4.12, 3.43, 5.97], [2.74, 3.44, 3.32], [8.79, 6.93, 4.42], [10.25, 5.51, 6.55], [3.64, 3.08, 0.0], [6.1, 0.54, 10.78], [3.78, 0.91, 2.11], [4.16, 5.22, 8.57], [6.58, 8.81, 6.19], [1.71, 5.25, 10.85], [6.85, 3.01, 7.31], [9.95, 9.35, 2.99], [2.44, 0.46, 4.94], [5.82, 2.94, 2.21], [4.54, 1.25, 8.22], [1.52, 7.55, 8.45], [7.32, 7.71, 9.98], [4.98, 5.67, 0.78], [0.06, 1.36, 3.24], [4.52, 8.6, 0.95], [6.37, 0.57, 6.22], [7.05, 8.1, 1.92]]}}, "density": {"method": "The volume that VASP's r²SCAN+rVV10 gave after the learned potential's quench.", "known_error": "It was 4% from the measured density (root mean square) in 45 oxide glasses and dense films.", "g_per_cm3": 6.14}, "thermal_conductivity": {"method": "Calculated by the harmonic theory of Allen and Feldman, in r²SCAN+rVV10 without spin, by our plane-wave PAW DFT code. That relaxed the cell's atoms again at its volume, to 0.003 eV/Å, and found its force constants by perturbation theory, at 500 eV and Γ. They were interpolated to 4×4×4 wavevectors, with the long-ranged forces of the Born charges. A mode's diffusivity sums its couplings to the others by the heat flux, and we gave that sum's delta function a Gaussian's standard deviation of 0.91 meV, which is four spacings of the lower half of the modes. The modes have Bose–Einstein statistics, and the structure is frozen at every temperature. Anharmonicity, the long free paths of sound waves, any electrons' heat and a film's interfaces are left out.", "known_error": "It usually reads low, and it failed its check on films. For about 55 bulk oxide glasses at room temperature, it gave a median 0.8 of the measured value, and 0.65 to 1.1 for eight in ten. About a quarter of those were measured as diffusivities, which we multiplied by our own heat capacities. For 19 oxide and nitride films the median was 0.8 too, but that range was 0.5 to 1.6, and it predicted the changes between one laboratory's films no better than assuming none. In–Zn and In–Ga–Zn oxides read 0.45 to 0.75, and no oxide of Hf or Zr could be checked. Other temperatures are nearly unchecked, and the cold values can be much lower still, as Si₃N₄'s was at 100 K.", "cautions": ["Some of these results are doubtful; see the notes after them."], "at_300_k_w_per_m_k": 0.781, "along_x_y_and_z_at_300_k_w_per_m_k": [0.75, 0.849, 0.746], "by_temperature_w_per_m_k": {"100 K": 0.47, "150 K": 0.597, "200 K": 0.683, "250 K": 0.742, "300 K": 0.781, "400 K": 0.829, "500 K": 0.854, "600 K": 0.869}, "notes_on_the_results": {"cautions": ["In this cell, some interpolated modes away from Γ are imaginary, and are left out."]}}, "dielectric_response": {"method": "Perturbation theory in r²SCAN+rVV10 by our DFT code, on a shifted 2×2×2 mesh, with the ions' part from the harmonic modes at Γ. One soft mode can dominate that part in a cell.", "known_error": "These weren't themselves checked against measurements. In 356 oxide cells both constants were a median 2% above those of a method in VASP, whose static constant erred by about 25% against measured oxides. That one was 1.6 to 1.8 times too high for five of nine films with much La or Zr, and only 0.4 to 0.6 of the four highest measured constants, those of Nb₂O₅, SrTa₂O₆, LaLuO₃ and a bismuth borate.", "electronic_dielectric_constant": 4.55, "static_dielectric_constant": 14.8, "mean_born_charges_e": {"In": 3.18, "O": -2.11, "Zn": 2.11}}, "run_times": ["r²SCAN+rVV10 relaxation, perturbation theory with a field and Allen–Feldman sums in our DFT code (102 atoms): 834 s on 16 vCPUs (Intel Xeon)."]}